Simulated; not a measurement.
{"formula": "Li2PbUO6", "space_group": "R3", "property": "orbital make-up of the electronic states", "method": {"name": "r²SCAN, with Löwdin's projections of the states", "program": "our DFT code", "known_error": "In our tests on 61 crystals, our DFT code and VASP agreed within 0.05 eV on a centre and 1 point on a share nine times in ten, but another choice of orbitals often changes a share by 10 to 60% of itself, and typically moves a centre by 0.1 eV, or by 0.3 for an early metal's d and 0.7 for a metal's p."}, "notes": ["Our DFT code projects the states on free atoms' orbitals, made orthogonal by Löwdin's method, and our own script averages over energy, so counts and shares are approximate.", "A shell's centre is the mean energy of the middle 80% of its filled states, over all its element's atoms, and its marks are the means around their 10% and 90% points. Its count includes its share of the bonds, so a formally empty shell has one too.", "What a shell has below the lowest energy that is counted, as in the 2s bands of N, O and F, is left out, so its count can be short.", "Energies are from the valence-band top, and states are counted down to −12 eV, or −17 for Pb 6s. A shell may have gaps between its marks, so its centre is a mean and needn't be a level. Weight in a distant band can pull a mark far out, and the centre too.", "In reality the 5f states of U are much changed by spin–orbit coupling and by correlation, which are left out, so their figures are only a rough guide.", "The shares of the highest filled and the lowest empty state are means over any states that are degenerate with them. Those within 0.3 eV can differ, since a flatter band nearby can outweigh that state.", "The rest of the states lies in shells that aren't named, such as most elements' outer s, or in no orbital, as between the atoms. Most metals' empty p shells aren't projected on, so their neighbours' counts and shares take in part of that weight.", "The d shell of U is wide enough to take in part of the neighbours' states, so its weight in the filled states can be too high.", "These states are calculated without spin–orbit coupling, which would split Pb 6p.", "The remaining notes are on the crystal's structure and ground state.", "Where empty 5f levels set the gap, that in r²SCAN can be far narrower than a hybrid functional's, and we haven't tested it against measurement.", "With spin–orbit coupling a gap in r²SCAN is usually too narrow, so it needn't be nearer the real one than the gap without."], "values": {"filled_shells": {"Pb 6s": {"electrons_per_atom": 1.0, "centre_eV": -6.83, "lower_mark_eV": -10.9, "upper_mark_eV": -5.1}, "Pb 6p": {"electrons_per_atom": 0.9, "centre_eV": -3.58, "lower_mark_eV": -4.3, "upper_mark_eV": -1.6}, "U 6d": {"electrons_per_atom": 1.7, "centre_eV": -3.17, "lower_mark_eV": -4.4, "upper_mark_eV": -1.8}, "U 5f": {"electrons_per_atom": 2.4, "centre_eV": -1.82, "lower_mark_eV": -3.3, "upper_mark_eV": -0.7}, "O 2p": {"electrons_per_atom": 4.8, "centre_eV": -1.97, "lower_mark_eV": -4.0, "upper_mark_eV": -0.5}}, "shares_within_0.3_eV_of_the_valence_band_top_percent": {"O 2p": 86, "U 5f": 6, "the rest": 7}, "shares_within_0.3_eV_of_the_conduction_band_bottom_percent": {"U 5f": 61, "Pb 6s": 19, "O 2p": 13, "U 6d": 2, "the rest": 5}, "shares_of_the_highest_filled_state_percent": {"O 2p": 84, "U 5f": 9, "the rest": 8}, "shares_of_the_lowest_empty_state_percent": {"U 5f": 65, "Pb 6s": 19, "O 2p": 11, "the rest": 5}}, "structure": {"cell": {"a": 5.358, "c": 14.667}, "sites": [["Li", "3a", 0, 0, 0], ["Li", "3a", 0, 0, 0.493], ["Pb", "3a", 0, 0, 0.2166], ["U", "3a", 0, 0, 0.7145], ["O", "9b", 0.0245, 0.6838, 0.789], ["O", "9b", 0.0299, 0.3564, 0.2936]], "relaxed_in": "r²SCAN", "starting_structure": "a calculated one from the Alexandria database"}, "ground_state": {"method": "r²SCAN", "program": "our DFT code", "energy_above_hull_meV_per_atom": 40, "magnetic_order": "none"}, "run_times": {"this_property": ["Our DFT code, r²SCAN single point with density of states (10 atoms, 6×6×6 k-mesh, 13×13×13 k-mesh for the density of states): 30 s on 16 vCPUs (Intel Xeon)."]}}